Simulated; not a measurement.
{"formula": "HfRuGa", "space_group": "P-62m", "property": "optical response and colour of a metal", "method": {"name": "r²SCAN", "program": "dft", "known_error": "In our tests on 21 metals, its reflectance near 633 nm missed the measured one by 4 percentage points in the median, but by 19 to 28 in copper, TiN and AuAl₂, and in an earlier test by 38 in VN."}, "notes": ["The spectrum is that of independent particles, without local fields or spin–orbit coupling. The free electrons' damping isn't calculated, but taken as 0.1 eV. The transitions between bands are smeared by 0.1 eV, and their lifetimes, which would smooth peaks and dips, are left out.", "A reflectance is a flat surface's at normal incidence, and the colour is that of its mirror reflection in daylight. They and ε are means over polarisations. The film is free-standing and has that mean ε, and the sunlight is AM1.5G. The sphere is far smaller than the wavelength, and a value for a range is a mean over photon energy. The dip is the lowest clear local minimum from 390 to 750 nm, and its place is only rough.", "The lowest plasmon is taken as the first energy at which ε₁ rises through zero with an ε₂ under 2, or under 5 if that zero is sharp. The strongest peak of energy loss can lie far higher. Over 8 eV ε₁ often grazes zero, so the plasmon can be many eV wide, and another zero could have counted. Its energy hasn't been tested against measurement."], "structure": {"cell": {"a": 7.04, "c": 3.373}, "sites": [["Hf", "3f", 0.4027, 0, 0], ["Ru", "3g", 0.7411, 0, 0.5], ["Ga", "1a", 0, 0, 0], ["Ga", "2d", "1/3", "2/3", 0.5]], "relaxed_in": "r²SCAN", "starting_structure": "a calculated one, made by putting other elements into a structure from the Materials Project or the Crystallography Open Database and relaxing it with the learned potential PET-OMat"}, "values": {"unscreened_plasma_energy_of_free_electrons_eV": 2.28, "least_unscreened_plasma_energy_over_polarisations_eV": 1.57, "polarisation_of_plasmon_and_onset": "along c", "lowest_plasmon_eV": 20.18, "interband_onset_eV": null, "reflectance_percent": {"450 nm": 52, "550 nm": 49, "633 nm": 53, "650 nm": 53}, "permittivity_at_633_nm": {"ε1": 9.7, "ε2": 25}, "dip_in_reflectance": {"wavelength_nm": 520, "reflectance_percent": 48}, "interband_ε2": {"0.5 eV": 10, "0.75 eV": 8.1, "1 eV": 19, "1.25 eV": 32, "1.5 eV": 25, "2 eV": 24, "3 eV": 19, "5 eV": 10}, "colour_CIELAB": {"L*": 76, "a*": 3, "b*": -1, "C*": 3}, "sunlight_absorbed_by_an_opaque_piece_percent": 48, "daylight_through_a_10_nm_film_percent": 21, "width_of_hyperbolic_range_eV": 0.06, "absorption_of_a_small_sphere_in_water_um2_per_um3": {"400 to 700 nm": 9.9, "700 to 1350 nm": 2.7}, "mean_interband_ε2_from_800_to_2500_nm": 19}, "ground_state": {"method": "r²SCAN", "program": "dft", "energy_above_hull_meV_per_atom": 0, "magnetic_order": "none"}, "notes_on_the_results": {"notes": ["The free electrons' plasma energy is 2.28 eV (1.6 across c and 3.3 along c). The plasmon is given for light polarised along c, where the crystal conducts best. That polarisation's ε₁ first rises through zero at 0.53 eV, but with an ε₂ of 9.8 that is too damped to count as a plasmon. The lowest zero that is sharp, or has little loss, is the plasmon at 20.18 eV.", "Up to 8 eV, the mean ε₂ of the transitions between bands has a local peak of 32 at 1.3 eV. For light polarised along c, the ε₂ of the transitions between bands is already over 1 at 0.3 eV, the lowest energy that is looked at, so no onset is given. A clear window, in which it stays under 1 just above the plasmon, is looked for only where the plasmon lies under 5 eV.", "The absorption of a small sphere of it in water has no strong, clear peak between 0.5 and 5 eV, but rises to 55 μm² per μm³ by 5 eV. The sphere's plasmon needs ε₁ near −3.5 and a small ε₂.", "From 0.39 eV to 0.45 eV the crystal is hyperbolic: ε₁ is negative for one polarisation and positive for another, and in both larger in size than ε₂. The loss matters least at 0.43 eV, where ε is 20 + 17i across c and −20 + 16i along c. Its lower end is set by the positive ε₁, and just beyond it ε is 18 + 18i across c. Its upper end is set by the negative ε₁, and just beyond it ε is −13 + 14i along c."]}, "run_times": {"this_property": ["r²SCAN single point with independent-particle optics (9 atoms, 468 k-points, 74 empty bands, k·p interpolation between the k-points): 22 min on 4 vCPUs (Intel Xeon 6975P-C)."]}}